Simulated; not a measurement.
{"formula": "CoNi2Sb6", "space_group": "P-31m", "property": "Mössbauer parameters", "of": {"nucleus": "121Sb"}, "method": {"name": "r²SCAN", "program": "dft", "known_error": "In our tests its isomer shifts missed 16 measured ones by 0.5 mm/s on average, and its quadrupole couplings missed 83 measured ones of various elements, three of them Sb's, by 10% in the median."}, "notes": ["The parameters are for atoms at rest. Velocities are for the γ ray of 37.13 keV. The coupling is eQVzz, for the ground level's tabulated quadrupole moment Q of −543 mb (Stone, IAEA, INDC(NDS)-0833, 2021).", "The isomer shift is against InSb, from the density at the nucleus by a straight line that is fitted to the measured shifts of 16 sites. In our tests that line put InSb itself at +0.47 mm/s, and not at zero. How well it ranks similar crystals hasn't been tested.", "Spin–orbit coupling is left out, which can move the gradients at and beside Sb. In our tests it moved some heavy elements' by next to nothing, and Bi's in Bi₂Se₃ by over half.", "The remaining notes are on the crystal's structure and ground state.", "r²SCAN puts the magnetic metals Cr, Fe and Co too low in energy beside many of their compounds, so one that has been made can seem unstable, most of all where that element is among its competing phases."], "values": {"sites": {"Sb": {"isomer_shift_mm_per_s": -0.74, "quadrupole_coupling_mm_per_s": -8.59, "Vzz_1e21_V_per_m2": 19.6, "asymmetry": 0.4, "Vzz_axis": "at 74° to its shortest bond (to Ni)"}}}, "structure": {"cell": {"a": 6.55, "c": 5.032}, "sites": [["Co", "1a", 0, 0, 0], ["Ni", "2d", "1/3", "2/3", 0.5], ["Sb", "6k", 0.3421, 0, 0.2392]], "relaxed_in": "r²SCAN", "starting_structure": "a calculated one from the Alexandria database"}, "ground_state": {"method": "r²SCAN", "program": "dft", "energy_above_hull_meV_per_atom": 59, "magnetic_order": "none"}, "notes_on_the_results": {"notes": ["By Löwdin's projections, Sb's valence shell holds 1.75 s and 3.34 p electrons, of which the p orbital along the axis of Vzz holds 1.01 electrons, and the two across it 1.16 each on average. These counts move charge from anions to cations, so they compare only between sites with like neighbours, and to about 0.03 electron. In our tests an imbalance of under 0.2 electron followed the gradient poorly. In a few test crystals an s electron was worth about −19 mm/s of shift, and a p electron +1."]}, "run_times": {"this_property": ["r²SCAN single point with electric field gradients, 2 runs (9 atoms): 17 s (1,300 k-points) and 25 s (2,704 k-points) on 16 vCPUs (AMD EPYC).", "r²SCAN single point (9 atoms, 640 k-points): 44 s on 4 vCPUs (AMD EPYC).", "Together these used 14 vCPU-minutes."]}}